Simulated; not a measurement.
{"formula": "Mg2IrAu", "space_group": "P4/mmm", "property": "electric field gradients and quadrupole couplings", "method": {"name": "r²SCAN", "program": "dft", "known_error": "These runs use's own PAW data, which differ from the ground state's."}, "notes": ["The gradients are for atoms at rest. Vzz is the tensor's principal value of largest size. A coupling is the size of eQVzz/h, for the isotope's tabulated quadrupole moment Q (Stone, IAEA, INDC(NDS)-0833, 2021).", "Spin–orbit coupling is left out, which can move the gradients at and beside Ir and Au. In our tests it moved some heavy elements' by next to nothing, and Bi's in Bi₂Se₃ by over half."], "caution": "Some of these results are doubtful; see the notes after them.", "structure": {"cell": {"a": 3.234, "c": 6.068}, "sites": [["Mg", "2g", 0, 0, 0.2337], ["Ir", "1c", 0.5, 0.5, 0], ["Au", "1d", 0.5, 0.5, 0.5]], "relaxed_in": "r²SCAN", "starting_structure": "a calculated one from the Alexandria database"}, "values": {"sites": {"Mg": {"Vzz_1e21_V_per_m2": 0.55, "asymmetry": 0.0, "isotope": "25Mg", "quadrupole_coupling_size_MHz": 2.64, "highest_NQR_line_MHz": 0.793}, "Ir": {"Vzz_1e21_V_per_m2": 3.77, "asymmetry": 0.0, "isotope": "191Ir", "quadrupole_coupling_size_MHz": 74.4, "highest_NQR_line_MHz": 37.2}, "Au": {"Vzz_1e21_V_per_m2": -24.4, "asymmetry": 0.0, "Vzz_axis": "along c (towards a neighbouring Ir)", "isotope": "197Au", "quadrupole_coupling_size_MHz": 323, "highest_NQR_line_MHz": 162}}}, "ground_state": {"method": "r²SCAN", "program": "dft", "energy_above_hull_meV_per_atom": 0, "magnetic_order": "none"}, "notes_on_the_results": {"notes": ["By Löwdin's projections in the DFT code, Au's d orbitals hold 9.80 electrons, and dxy + dx²−y² − (dxz + dyz)/2 − dz² is +0.04, with z along the axis of Vzz. These counts move charge from anions to cations, so they compare only between sites with like neighbours, and to about 0.03 electron. A positive imbalance makes Vzz more positive, but uneven p orbitals, which aren't counted, often outweigh it.", "The gradient at Au is less sure than the known error says. Those of linear gold(I) were 11 to 38% too small, and those of square-planar gold(III) up to 1.9 mm/s off, most of all where the measured one is near zero.", "The gradient at Ir is less sure than the known error says.", "At Mg and Ir, a coarser mesh of k-points may change the gradient by up to a quarter, or by 0.04 × 10²¹ V/m² where it is small.", "The remaining notes are on the crystal's structure and ground state.", "Learned potentials relaxed some other structures of this formula and put them higher, and DFT didn't calculate them, so one may still be lower."]}, "run_times": {"this_property": ["r²SCAN single point with electric field gradients (4 atoms, 16,250 k-points): 91 s on 4 vCPUs (Intel Xeon).", "r²SCAN single point with electric field gradients on a coarser k-mesh as a check (4 atoms, 6,084 k-points): 28 s on 4 vCPUs (Intel Xeon).", "r²SCAN single point (4 atoms, 3,388 k-points): 18 s on 4 vCPUs (AMD EPYC).", "Together these used 9.1 vCPU-minutes."]}}